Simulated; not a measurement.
{"formula": "ScPO4", "space_group": "I4_1/amd", "property": "point defect", "of": {"defect": "interstitial O"}, "method": {"name": "DD-RSH-CAM supercell at one k-point, with the atoms held where r²SCAN left them after a search in PBEsol, and corrected for its size", "program": "VASP 6.6.1, with our DFT code for the band gap and the permittivities, and pydefect 0.10.1 for the correction"}, "notes": ["Charges from +2 to −2 were calculated, in a supercell of 96 atoms whose images lie 11.0 Å apart. There, at one mean-value k-point, away from Γ, VASP relaxed 16 defect structures with PBEsol, and then, with r²SCAN, the best at each charge that the defect held. A relaxation stops, often at its first step in the second functional, once it is predicted to gain under 4 meV more in the first or 8 meV in the second, and that gain is counted. One that runs out of steps may have up to 50 meV left. The size correction (after Kumagai and Oba) uses a static permittivity of 10.2 to 12.7 by axis.", "Each charge's spin was chosen at a k-point that splits degenerate levels, and in PBEsol unless another came close there, so a higher one may be the true one. Only its likeliest places were calculated, so a lower one may have been missed. Only the nearest neighbours are listed, so longer bonds may be left out.", "In our tests on nine oxides of Zn, Cd or main-group metals, DD-RSH-CAM's gap was always wider than the measured one, by 0.7 eV on average. So this gap may be too wide, and levels may lie nearer one edge or both than is given.", "The remaining notes are on the crystal's structure and ground state.", "The gap in r²SCAN is typically 20 to 30% too narrow, by our tests."], "caution": "Some of these results are doubtful; see the notes after them.", "structure": {"origin_choice": 2, "cell": {"a": 6.591, "c": 5.793}, "sites": [["Sc", "4a", 0, 0.75, 0.125], ["P", "4b", 0, 0.25, 0.375], ["O", "16h", 0, 0.0698, 0.2065]], "relaxed_in": "r²SCAN", "starting_structure": "a measured one from the Crystallography Open Database"}, "values": {"host_band_gap_eV": 8.87, "stable_charges": [1, 0, -2], "transition_levels": [{"charges": "+1/0", "above_valence_band_eV": 2.17, "below_conduction_band_eV": 6.7}, {"charges": "0/-2", "above_valence_band_eV": 5.02, "below_conduction_band_eV": 3.85}]}, "ground_state": {"method": "r²SCAN", "program": "our DFT code", "energy_above_hull_meV_per_atom": 0, "magnetic_order": "none"}, "notes_on_the_results": {"notes": ["VASP then ran DD-RSH-CAM on five of the defect's structures and on the perfect cell, with the atoms held. Those are the states that were stable in r²SCAN or might become so, and the hybrid hasn't tested any other charge. The valence-band top is the perfect cell's highest level, moved by r²SCAN's step from its k-point to the true top, and the gap of 8.9 eV is DD-RSH-CAM's by our DFT code. DD-RSH-CAM's share of exact exchange falls from 100% at short range to 28% at long range, which is the inverse of the crystal's electronic permittivity, and is half way between at 0.3 Å.", "As the Fermi level rises through the gap, the defect's charge goes from +1 to 0, then −2. (+1/0) lies 2.17 eV above the valence-band top and 6.70 eV below the conduction-band bottom. (0/−2) lies 5.02 eV above the valence-band top and 3.85 eV below the conduction-band bottom. It takes more than one electron at once (negative U), and there the charge −1 lies 0.17 eV higher.", "Counting from the valence-band top, the study from r²SCAN's energies, in HSE06's gap of 6.7 eV, has (+2/+1) at 0.18 eV; (+1/0) at 1.14 eV; (0/−2) at 3.48 eV. That puts (+2/+1) 6.52 eV, (+1/0) 5.56 eV and (0/−2) 3.21 eV below HSE06's conduction-band bottom.", "At a charge of −2, it has 1 P at 1.60 Å and 1 Sc at 2.13 Å, and one O atom has moved 0.8 Å away from it. At a charge of 0, it has 1 O at 1.47 Å and 1 P at 1.57 Å. At a charge of +1, with one unpaired electron and 69% of the atoms' spin on one O, it has 1 O at 1.38 Å.", "At a charge of +2, DD-RSH-CAM leaves a force of 3.3 eV/Å, net of any in the perfect cell, on an atom of a localised state that misses being stable by 0.15 eV, so that state might gain up to some tenths of an eV by relaxing."], "on_the_method": {"known_error": "This sort of defect wasn't checked systematically, but donors' levels deeper than 0.1 eV were 0.4 eV from measured ones on average, and anion vacancies' 0.2 eV."}}, "run_times": {"this_property": ["Our DFT code, r²SCAN DFPT permittivity and Born charges with their ground state (12 atoms, 72 k-points, further k-points of its own for the field's response): 6 s on 4 vCPUs (AMD EPYC).", "Our DFT code, RPA@r²SCAN dielectric matrix at one q-point with its ground state (12 atoms, 4 k-points, 1,130 empty bands, 150 eV screening cutoff): 18 s on 16 vCPUs (Intel Xeon).", "Our DFT code, DD-RSH-CAM single point (12 atoms, 45 k-points): 11 s on 16 vCPUs (Intel Xeon 6975P-C).", "Our DFT code, DD-RSH-CAM's screened stand-in single point with band energies (12 atoms, 45 k-points, bands at 3 k-points): 22 s on 16 vCPUs (Intel Xeon).", "Our DFT code, r²SCAN single point (12 atoms, 72 k-points): 6 s on 4 vCPUs (Intel Xeon Platinum 8375C).", "Our DFT code, HSE06 single point with band energies (12 atoms, 45 k-points, bands at 3 k-points): 20 s on 16 vCPUs (AMD EPYC).", "Our DFT code, r²SCAN single point with band energies (12 atoms, 192 k-points, bands at 4 k-points): 6 s on 4 vCPUs (AMD EPYC).", "Our DFT code, r²SCAN DFPT Γ-point phonons, permittivity and Born charges with their ground state (12 atoms, 72 k-points, further k-points of its own for the field's response): 12 s on 16 vCPUs (Intel Xeon).", "pydefect, finite-size charge corrections, 19 runs: 2 to 4 s each on 4 vCPUs (AMD EPYC), summing to 54 s.", "Its runs, timed or not, include those on the perfect crystal, and the semilocal search for the defect's structures."]}}